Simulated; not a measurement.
{"formula": "CuAlP2Se6", "space_group": "R3", "property": "point defect", "of": {"defect": "Cl on Se's site", "site": ["Se", "9b", 0.0105, 0.3477, 0.1454]}, "method": {"name": "r²SCAN+rVV10 supercell at one k-point, searched from several starting structures in PBEsol, corrected for its size, and set against HSE06's band edges", "program": "VASP 6.6.1, with our DFT code for the band edges and the permittivity, and pydefect 0.10.1 for the correction", "known_error": "Twenty donors' levels were 0.15 eV from measured ones on average, but the seven deeper than 0.1 eV were 0.4 off and the worst 1.4; formation energies were 0.5 eV off for Schottky and Frenkel pairs, nearly all in halides, and a like calculation of neutral oxygen vacancies was 0.8 eV off."}, "notes": ["Charges from +1 to −1 were calculated, in a supercell of 50 atoms whose images lie 9.9 Å apart. There, at one mean-value k-point, away from Γ, VASP relaxed twelve defect structures with PBEsol, and then, with r²SCAN+rVV10, the best at each charge that the defect held. A relaxation stops, often at its first step in the second functional, once it is predicted to gain under 4 meV more in the first or 8 meV in the second, and that gain is counted. One that runs out of steps may have up to 50 meV left. The size correction (after Kumagai and Oba) uses a static permittivity of 5.6 to 12.8 by axis. Of two sites it is on the one that is lowest at a charge of +1, by 0.06 eV in PBEsol. Its other charges were started only there, and on another site its levels may differ.", "The remaining notes are on the crystal's structure and ground state.", "r²SCAN+rVV10 puts Cu's and Ag's filled d levels too high, so such a compound's gap is typically 0.6 to 1.1 eV too narrow, and can close."], "caution": "Some of these results are doubtful; see the notes after them.", "values": {"host_band_gap_eV": 2.26, "stable_charges": [1, 0, -1], "transition_levels": [{"charges": "+1/0", "above_valence_band_eV": null, "below_conduction_band_eV": null}, {"charges": "0/-1", "above_valence_band_eV": null, "below_conduction_band_eV": null}], "formation_energy_with_fermi_level_at_valence_band_top_eV": {"+1": 0.31, "0": null, "-1": 2.19}, "formation_energy_with_fermi_level_in_mid_gap_eV": 1.06, "growth_for_these_energies": {"favours_the_defect": "most", "chemical_potentials_from_elements_at_0_K_eV": {"Cl": -1.58, "Se": -0.05}, "in_equilibrium_with": ["solid PSe from the Materials Project", "solid Cu₃PSe₄ from the Materials Project", "solid AlCl₃ from the Materials Project"]}, "unpaired_electrons": {"+1": 0, "0": 1, "-1": 0}}, "structure": {"cell": {"a": 6.299, "c": 20.07}, "sites": [["Cu", "3a", 0, 0, 0], ["Al", "3a", 0, 0, 0.4033], ["P", "3a", 0, 0, 0.6747], ["P", "3a", 0, 0, 0.7848], ["Se", "9b", 0.0105, 0.3477, 0.1454], ["Se", "9b", 0.0252, 0.6497, 0.9774]], "relaxed_in": "r²SCAN+rVV10", "starting_structure": "a calculated one from the Materials Project"}, "ground_state": {"method": "r²SCAN+rVV10", "program": "our DFT code", "energy_above_hull_meV_per_atom": 0, "magnetic_order": "none"}, "notes_on_the_results": {"notes": ["Aligned by the mean electrostatic potential, HSE06's valence-band top lies 0.41 eV below r²SCAN+rVV10's, and its conduction-band bottom 0.21 eV above r²SCAN+rVV10's, whose gap is 1.65 eV with the supercell's settings. Unless it is said below, a deep level stays put while those edges move, so its depth changes by that edge's shift.", "At a charge of +1, it has 1 P at 2.11 Å, where Se had 1 P at 2.19 Å and 1 Al at 2.53 Å (of which 1 Al is now 2.86 Å away). At a charge of 0, with one unpaired electron and 50% of the atoms' spin on one Cu and one Se, it has 1 Al at 2.20 Å, where Se had 1 P at 2.19 Å and 1 Al at 2.53 Å (of which 1 P is now 2.91 Å away), and lies 0.6 Å off the site, and one Cu atom has moved 1.1 Å off its site. At a charge of −1, it has 1 Al at 2.18 Å, where Se had 1 P at 2.19 Å and 1 Al at 2.53 Å (of which 1 P is now 2.98 Å away), and lies 0.6 Å off the site, and one Se atom has moved 0.8 Å away from the defect's site.", "At a charge of 0 the defect can capture an electron from the conduction-band bottom, which frees 1.20 eV. Its luminescence isn't settled, since its level (0/−1) turns on whether one of its orbitals moves with a band edge, which is in doubt, so these numbers are only for information. The atoms then move, by 8.3 amu^½ Å in mass-weighted distance, and give 0.22 eV to phonons, so the emission peaks at 0.98 eV. Of that relaxation, 0.03 eV is the correction for the cell's size, mostly for the ions' polarisation beyond it. The motion and its forces are only those within the cell. By the forces that set off that motion, the phonons' mean energy is 22 meV, and so the Huang–Rhys factor is 10. That makes the band 0.16 eV wide at half its height in the cold, and 0.26 eV at 300 K. The two states' parabolas cross 1.1 eV up, which is the classical barrier to capture without light. Any error in HSE06's gap passes into these energies.", "At a charge of 0 at least one starting structure didn't settle, or rearranged the whole cell, and is left out.", "These numbers aren't settled, and are only for information. With the Fermi level at the valence-band top, the formation energy came out at 1.13 eV at a charge of 0. Counted from the valence-band top, the runs put the level (+1/0) at 0.81 eV and the level (0/−1) at 1.06 eV.", "Cl₂ is taken as no richer than at 1000 K and 1 bar, and all else is at 0 K. With the Fermi level less than 0.07 eV below the conduction-band bottom its energy is below zero, so it would form until it had pushed the Fermi level back.", "The energy at a charge of 0 and the levels beside it aren't settled, since they turn on whether one of its orbitals shifts with a band edge from r²SCAN to HSE06. Only the nearest neighbours are listed, so longer bonds may be left out.", "The remaining notes are on the crystal's structure and ground state.", "The crystal's relaxation moved far from the starting structure."]}, "run_times": {"this_property": ["Our DFT code, r²SCAN single point, 2 runs (10 atoms): 11 s (50 k-points) and 23 s (196 k-points) on 4 vCPUs (AMD EPYC).", "Our DFT code, r²SCAN single point with band energies, 4 runs (10 atoms): from 14 s (50 k-points, bands at 25 k-points) to 20 s (50 k-points, bands at 64 k-points) on 4 vCPUs (AMD EPYC), summing to 66 s.", "Our DFT code, HSE06 single point with band energies (10 atoms, 50 k-points, bands at 3 k-points): 74 s on 16 vCPUs (Intel Xeon).", "Our DFT code, r²SCAN DFPT Γ-point phonons, permittivity and Born charges with their ground state (10 atoms, 81 k-points, further k-points of its own for the field's response): 62 s on 16 vCPUs (AMD EPYC).", "pydefect, finite-size charge corrections, 13 runs: 1 to 4 s each on 4 vCPUs, summing to 37 s.", "Its runs, timed or not, include those on the perfect crystal, and any on an element, but not those behind its hull of competing phases."]}}